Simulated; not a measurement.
{"formula": "NdOs4Sb12", "space_group": "Im-3", "property": "Mössbauer parameters", "of": {"nucleus": "121Sb"}, "method": {"name": "r²SCAN", "program": "our DFT code", "known_error": "In our tests its isomer shifts missed 16 measured ones by 0.5 mm/s on average, and its quadrupole couplings missed 83 measured ones of various elements, three of them Sb's, by 10% in the median."}, "notes": ["The parameters are for atoms at rest. Velocities are for the γ ray of 37.13 keV. The coupling is eQVzz, for the ground level's tabulated quadrupole moment Q of −543 mb (Stone, IAEA, INDC(NDS)-0833, 2021).", "The isomer shift is against InSb, from the density at the nucleus by a straight line that is fitted to the measured shifts of 16 sites. In our tests that line put InSb itself at +0.47 mm/s, and not at zero. How well it ranks similar crystals hasn't been tested. Any hyperfine field from the 4f moments of Nd is left out.", "Spin–orbit coupling is left out, which can move the gradients at and beside Os and Sb. In our tests it moved some heavy elements' by next to nothing, and Bi's in Bi₂Se₃ by over half.", "The remaining notes are on the crystal's structure and ground state.", "Nd is calculated as trivalent, with its 4f electrons held in the core, so their moment and levels are left out. Its PAW file is pslibrary's, regenerated with an added f projector that was set by agreement with VASP.", "The ground state's values with spin–orbit coupling are our DFT code's without it, plus the changes that VASP finds in r²SCAN, since our DFT code can't add it with our PAW files that hold 4f electrons in the core."], "structure": {"cell": {"a": 9.362}, "sites": [["Nd", "2a", 0, 0, 0], ["Os", "8c", 0.25, 0.25, 0.25], ["Sb", "24g", 0, 0.1565, 0.3396]], "relaxed_in": "r²SCAN", "starting_structure": "a calculated one from the Materials Project"}, "values": {"sites": {"Sb": {"isomer_shift_mm_per_s": 0.05, "quadrupole_coupling_mm_per_s": 8.85, "Vzz_1e21_V_per_m2": -20.2, "asymmetry": 0.47, "Vzz_axis": "along ⟨100⟩"}}}, "ground_state": {"method": "r²SCAN", "program": "our DFT code", "energy_above_hull_meV_per_atom": 0, "magnetic_order_without_4f_moments": "none"}, "notes_on_the_results": {"notes": ["By Löwdin's projections, Sb's valence shell holds 1.66 s and 3.29 p electrons, of which the p orbital along the axis of Vzz holds 1.19 electrons, and the two across it 1.05 each on average. These counts move charge from anions to cations, so they compare only between sites with like neighbours, and to about 0.03 electron. In our tests an imbalance of under 0.2 electron followed the gradient poorly. In a few test crystals an s electron was worth about −19 mm/s of shift, and a p electron +1.", "The remaining notes are on the crystal's structure and ground state.", "The ground state's Fermi level lies about 0.6 eV below a gap of about 0.4 eV, with 1 hole between them for every 17 atoms."]}, "run_times": {"this_property": ["Our DFT code, r²SCAN single point with electric field gradients (17 atoms, 8×8×8 k-mesh): 12 s on 16 vCPUs (AMD EPYC).", "Our DFT code, r²SCAN single point with electric field gradients (17 atoms, 6×6×6 k-mesh): 24 s on 4 vCPUs (AMD EPYC).", "Our DFT code, r²SCAN single point (17 atoms, 6×6×6 k-mesh): 32 s on 4 vCPUs (AMD EPYC).", "Together these used 6.9 vCPU-minutes."]}}